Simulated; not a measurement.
{"formula": "Mg4ZrAg5", "space_group": "P4/mmm", "property": "magnetic moments under pressure", "method": {"name": "r²SCAN, from cells of slightly less and more volume with the shape and atoms relaxed, at 0 K", "program": "dft", "known_error": "In our tests of r²SCAN on three strongly magnetic metals, the net moment's fall with pressure was within 12% of the measured one in two of them, but three times too small in YFe₂, and in 29 crystals whose d ln m/d ln V was 1 or more, another meta-GGA found no magnetic order in half, and typically differed by a factor of two in the rest."}, "notes": ["The remaining notes are on the crystal's structure and ground state.", "r²SCAN can give a metal moments that are too large, or that the real one lacks, and can choose the wrong order."], "caution": "The crystal's structure or ground state is in some doubt; see the notes after the results.", "values": {"log_moment_slope_with_log_volume": 0.45, "hydrostatic_bulk_modulus_GPa": 76.6}, "structure": {"cell": {"a": 3.247, "c": 17.48}, "sites": [["Mg", "2g", 0, 0, 0.2074], ["Mg", "2g", 0, 0, 0.403], ["Zr", "1a", 0, 0, 0], ["Ag", "1d", 0.5, 0.5, 0.5], ["Ag", "2h", 0.5, 0.5, 0.1115], ["Ag", "2h", 0.5, 0.5, 0.3057]], "relaxed_in": "r²SCAN", "starting_structure": "a calculated one from the Alexandria database"}, "ground_state": {"method": "r²SCAN", "program": "dft", "energy_above_hull_meV_per_atom": 22, "magnetic_order": "ferromagnetic", "kind_of_order_is_decided_in_this_method": false}, "notes_on_the_results": {"notes": ["With 2% less and more volume (steps of 0.02 in ln V), and the shape and atoms relaxed, in the same magnetic order, the pressure changes by +1.60 and −1.46 GPa, which is a bulk modulus of 76.6 GPa. Each 1% of volume changes a by 0.33% and c by 0.34%.", "The integral of the spin density's size, which is 0.09 μB per atom, changes by −0.84% when squeezed and by +0.95% when stretched, so d ln m/d ln V is 0.45. The net moment changes by −0.007 and +0.009 μB per formula unit.", "The remaining notes are on the crystal's structure and ground state.", "The magnetic order is undecided, since the lowest states are too close to rank with confidence."]}, "run_times": {"this_property": ["r²SCAN relaxation in a fixed cell, 7 runs (10 atoms, 484 k-points, spin-polarised): from 17 s (2 steps) to 33 s (3 steps) on 16 vCPUs (AMD EPYC), summing to 2.6 min."]}}